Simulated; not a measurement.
{"formula": "Hf2ZrCo2", "space_group": "P4/mbm", "property": "electric field gradients and quadrupole couplings", "method": {"name": "r²SCAN", "program": "dft", "known_error": "In our tests on 74 crystals, none a known magnet or with a U, 83 quadrupole couplings lay typically 10% from the measured ones, but small ones can be far off, and in four salts with nearly degenerate d orbitals Fe's Mössbauer splittings were mostly 1.6 to 3 times too large."}, "notes": ["The gradients are for atoms at rest. Vzz is the tensor's principal value of largest size. A coupling is the size of eQVzz/h, for the isotope's tabulated quadrupole moment Q (Stone, IAEA, INDC(NDS)-0833, 2021).", "Spin–orbit coupling is left out, which can move the gradients at and beside Hf. In our tests it moved some heavy elements' by next to nothing, and Bi's in Bi₂Se₃ by over half.", "The gradients are those of the magnetic state, whose order, uneven filling of the orbitals or slight distortion can give a site a gradient or an asymmetry that the structure's symmetry forbids. Where it makes a site's atoms differ, the largest is given. An NQR line leaves out the hyperfine field of that order, which would split it.", "The remaining notes are on the crystal's structure and ground state.", "r²SCAN puts the magnetic metals Cr, Fe and Co too low in energy beside many of their compounds, so one that has been made can seem unstable, most of all where that element is among its competing phases.", "r²SCAN can give a metal moments that are too large, or that the real one lacks, and can choose the wrong order."], "caution": "Some of these results are doubtful; see the notes after them.", "values": {"sites": {"Hf": {"Vzz_1e21_V_per_m2": -16.2, "asymmetry": 0.88, "isotope": "177Hf", "quadrupole_coupling_size_MHz": 1317, "highest_NQR_line_MHz": 258}, "Zr": {"Vzz_1e21_V_per_m2": 11.3, "asymmetry": 0.0, "isotope": "91Zr", "quadrupole_coupling_size_MHz": 48.0, "highest_NQR_line_MHz": 14.4}, "Co": {"Vzz_1e21_V_per_m2": 6.22, "asymmetry": 0.31, "Vzz_axis": "along c", "isotope": "59Co", "quadrupole_coupling_size_MHz": 63.2, "highest_NQR_line_MHz": 13.4}}}, "structure": {"cell": {"a": 7.303, "c": 3.239}, "sites": [["Hf", "4g", 0.1595, 0.6595, 0], ["Zr", "2b", 0, 0, 0.5], ["Co", "4h", 0.3682, 0.8682, 0.5]], "relaxed_in": "r²SCAN", "starting_structure": "a calculated one from the Alexandria database"}, "ground_state": {"method": "r²SCAN", "program": "dft", "energy_above_hull_meV_per_atom": 181, "magnetic_order": "antiferromagnetic"}, "notes_on_the_results": {"notes": ["By Löwdin's projections, Co's d orbitals hold 7.85 electrons, and dxy + dx²−y² − (dxz + dyz)/2 − dz² is +0.07, with z along the axis of Vzz. These counts move charge from anions to cations, so they compare only between sites with like neighbours, and to about 0.03 electron. A positive imbalance makes Vzz more positive, but uneven p orbitals, which aren't counted, often outweigh it.", "At Hf and Zr, a coarser mesh of k-points may change the gradient by up to a quarter, or by 0.04 × 10²¹ V/m² where it is small.", "Where the asymmetry is near 1, Vzz's sign and axis say little."]}, "run_times": {"this_property": ["r²SCAN single point with electric field gradients, 2 runs (10 atoms, spin-polarised): 56 s (1,078 k-points) and 5.4 min (2,176 k-points) on 16 vCPUs.", "r²SCAN single point (10 atoms, 500 k-points, spin-polarised): 48 s on 16 vCPUs (AMD EPYC).", "Together these used 1.9 vCPU-hours."]}}